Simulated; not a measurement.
{"formula": "CuSeS", "space_group": "Pmn2_1", "property": "electric field gradients and quadrupole couplings", "method": {"name": "r²SCAN", "program": "dft", "known_error": "In our tests on 74 crystals, 83 quadrupole couplings of various elements lay typically 10% from the measured ones, and within 25% four times in five, though small ones can be far off."}, "notes": ["The gradients are for atoms at rest. Vzz is the tensor's principal value of largest size. A coupling is the size of eQVzz/h, for the isotope's tabulated quadrupole moment Q (Stone, IAEA, INDC(NDS)-0833, 2021)."], "caution": "Some of these results are doubtful; see the notes after them.", "values": {"sites": {"Cu": {"Vzz_1e21_V_per_m2": -1.18, "asymmetry": 0.15, "Vzz_axis": "at 52° to its shortest bond (to S)", "isotope": "63Cu", "quadrupole_coupling_size_MHz": 6.28, "highest_NQR_line_MHz": 3.15}, "Se": {"Vzz_1e21_V_per_m2": 41.5, "asymmetry": 0.22}, "S": {"Vzz_1e21_V_per_m2": 17.2, "asymmetry": 0.07, "isotope": "33S", "quadrupole_coupling_size_MHz": 28.9, "highest_NQR_line_MHz": 14.5}}}, "structure": {"cell": {"a": 3.677, "b": 4.883, "c": 5.995}, "sites": [["Cu", "2a", 0, 0.224, 0], ["Se", "2a", 0, 0.4299, 0.389], ["S", "2a", 0, 0.0714, 0.6085]], "relaxed_in": "r²SCAN", "starting_structure": "a calculated one from the Open Quantum Materials Database"}, "ground_state": {"method": "r²SCAN", "program": "dft", "energy_above_hull_meV_per_atom": 50, "magnetic_order": "none"}, "notes_on_the_results": {"notes": ["By Löwdin's projections, Cu's d orbitals hold 9.66 electrons, and dxy + dx²−y² − (dxz + dyz)/2 − dz² is −0.02, with z along the axis of Vzz. These counts move charge from anions to cations, so they compare only between sites with like neighbours, and to about 0.03 electron. A positive imbalance makes Vzz more positive, but uneven p orbitals, which aren't counted, often outweigh it.", "At Se and S, a coarser mesh of k-points may change the gradient by up to a quarter, or by 0.04 × 10²¹ V/m² where it is small."]}, "run_times": {"this_property": ["r²SCAN single point with electric field gradients (6 atoms, 3,600 k-points): 29 s on 16 vCPUs (AMD EPYC).", "r²SCAN single point with electric field gradients (6 atoms, 1,728 k-points): 67 s on 4 vCPUs (Intel Xeon).", "r²SCAN single point (6 atoms, 840 k-points): 51 s on 4 vCPUs (Intel Xeon).", "Together these used 16 vCPU-minutes."]}}